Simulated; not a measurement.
{"formula": "HfNi7", "space_group": "Fm-3m", "property": "optical response and colour of a metal", "method": {"name": "r²SCAN", "program": "dft", "known_error": "In our tests on 21 metals, its reflectance near 633 nm missed the measured one by 4 percentage points in the median, but by 19 to 28 in copper, TiN and AuAl₂, and in an earlier test by 38 in VN."}, "notes": ["The spectrum is that of independent particles, without local fields or spin–orbit coupling. The free electrons' damping isn't calculated, but taken as 0.1 eV. The transitions between bands are smeared by 0.1 eV, and their lifetimes, which would smooth peaks and dips, are left out.", "A reflectance is a flat surface's at normal incidence, and the colour is that of its mirror reflection in daylight. They and ε are means over polarisations. The film is free-standing and has that mean ε, and the sunlight is AM1.5G. The sphere is far smaller than the wavelength, and a value for a range is a mean over photon energy. The dip is the lowest clear local minimum from 390 to 750 nm, and its place is only rough.", "These are the figures of the magnetic order that is given, and can change much with that order. The plasma energy and colour can be far off if the moments are false.", "The lowest plasmon is taken as the first energy at which ε₁ rises through zero with an ε₂ under 2, or under 5 if that zero is sharp. The strongest peak of energy loss can lie far higher. Over 8 eV ε₁ often grazes zero, so the plasmon can be many eV wide, and another zero could have counted. Its energy hasn't been tested against measurement.", "The remaining notes are on the crystal's structure and ground state.", "r²SCAN can give a metal moments that are too large, or that the real one lacks, and can choose the wrong order."], "structure": {"cell": {"a": 7.192}, "sites": [["Hf", "4a", 0, 0, 0], ["Ni", "4b", 0.5, 0.5, 0.5], ["Ni", "24d", 0, 0.25, 0.25]], "relaxed_in": "r²SCAN", "starting_structure": "a calculated one from the Alexandria database"}, "values": {"unscreened_plasma_energy_of_free_electrons_eV": 3.62, "lowest_plasmon_eV": 11.8, "interband_onset_eV": null, "reflectance_percent": {"450 nm": 52, "550 nm": 55, "633 nm": 60, "650 nm": 61}, "permittivity_at_633_nm": {"ε1": -5.7, "ε2": 21}, "dip_in_reflectance": {"wavelength_nm": 430, "reflectance_percent": 50}, "interband_ε2": {"0.5 eV": 77, "0.75 eV": 58, "1 eV": 61, "1.25 eV": 48, "1.5 eV": 31, "2 eV": 20, "3 eV": 17, "5 eV": 9.3}, "plasmonic_quality_−ε1/ε2_at_633_nm": 0.27, "colour_CIELAB": {"L*": 79, "a*": 3, "b*": 3, "C*": 5}, "sunlight_absorbed_by_an_opaque_piece_percent": 37, "daylight_through_a_10_nm_film_percent": 24, "absorption_of_a_small_sphere_in_water_um2_per_um3": {"400 to 700 nm": 14, "700 to 1350 nm": 3.8}, "mean_interband_ε2_from_800_to_2500_nm": 53}, "ground_state": {"method": "r²SCAN", "program": "dft", "energy_above_hull_meV_per_atom": 127, "magnetic_order": "ferromagnetic"}, "notes_on_the_results": {"notes": ["The mean ε₁ first rises through zero at 0.73 eV, but with an ε₂ of 61 that is too damped to count as a plasmon. The lowest zero that is sharp, or has little loss, is the plasmon at 11.80 eV.", "The mean ε₂ of the transitions between bands is already over 1 at 0.3 eV, the lowest energy that is looked at, so no onset is given. A clear window, in which it stays under 1 just above the plasmon, is looked for only where the plasmon lies under 5 eV.", "The absorption of a small sphere of it in water has no strong, clear peak between 0.5 and 5 eV, but rises to 57 μm² per μm³ by 5 eV. The sphere's plasmon needs ε₁ near −3.5 and a small ε₂."]}, "run_times": {"this_property": ["r²SCAN single point with independent-particle optics (8 atoms, 1,024 k-points, 149 bands, k·p interpolation between the k-points, spin-polarised): 2.8 min on 4 vCPUs (Intel Xeon)."]}}